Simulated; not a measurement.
{"formula": "La3Au3Bi4", "space_group": "I-43d", "property": "orbital make-up of the electronic states", "method": {"name": "r²SCAN+rVV10, with Löwdin's projections of the states", "program": "our DFT code", "known_error": "In our tests on 61 crystals, our DFT code and VASP agreed within 0.05 eV on a centre and 1 point on a share nine times in ten, but another choice of orbitals often changes a share by 10 to 60% of itself, and typically moves a centre by 0.1 eV, or by 0.3 for an early metal's d and 0.7 for a metal's p."}, "notes": ["Our DFT code projects the states on free atoms' orbitals, made orthogonal by Löwdin's method, and our own script averages over energy, so counts and shares are approximate.", "A shell's centre is the mean energy of the middle 80% of its filled states, over all its element's atoms, and its marks are the means around their 10% and 90% points. Its count includes its share of the bonds, so a formally empty shell has one too.", "Energies are from the valence-band top, and states are counted down to −12 eV, or −17 for La 5d, Bi 6s and Bi 6p. A shell may have gaps between its marks, so its centre is a mean and needn't be a level. Weight in a distant band can pull a mark far out, and the centre too.", "The shares of the highest filled and the lowest empty state are means over any states that are degenerate with them. Those within 0.3 eV can differ, since a flatter band nearby can outweigh that state.", "The rest of the states lies in shells that aren't named, such as most elements' outer s, or in no orbital, as between the atoms. Most metals' empty p shells aren't projected on, so their neighbours' counts and shares take in part of that weight.", "The d shell of La is wide enough to take in part of the neighbours' states, so its weight in the filled states can be too high.", "The f shell of La is empty in the free atom, so its count is mixed in from other states, and its weight in the filled states depends much on the projection.", "r²SCAN puts the empty f levels of La too low, so their share of the lowest empty states can be too high.", "These states are calculated without spin–orbit coupling, which would split Au 5d and Bi 6p, and could mix or swap the make-up of the band edges.", "The remaining notes are on the crystal's structure and ground state.", "The ground state's band edges weren't searched for again with spin–orbit coupling, so its gap with that may be too wide. The ground state's two gaps alone don't show whether spin–orbit coupling has inverted the bands.", "Without spin–orbit coupling, the gap in r²SCAN+rVV10 of a compound of Pb, Bi or Po can be far wider than the real one, as it is in PbTe and Bi₂Te₃.", "With spin–orbit coupling a gap in r²SCAN+rVV10 is usually too narrow, unless the bands are inverted, so it needn't be nearer the real one than the gap without."], "values": {"filled_shells": {"La 5d": {"electrons_per_atom": 2.1, "centre_eV": -2.31, "lower_mark_eV": null, "upper_mark_eV": -0.4}, "La 4f": {"electrons_per_atom": 0.2, "centre_eV": -1.61, "lower_mark_eV": -5.0, "upper_mark_eV": -0.1}, "Au 5d": {"electrons_per_atom": 9.6, "centre_eV": -4.8, "lower_mark_eV": -5.4, "upper_mark_eV": -3.7}, "Bi 6s": {"electrons_per_atom": 1.7, "centre_eV": -10.74, "lower_mark_eV": -11.4, "upper_mark_eV": -6.5}, "Bi 6p": {"electrons_per_atom": 3.6, "centre_eV": -2.23, "lower_mark_eV": -5.3, "upper_mark_eV": -0.4}}, "shares_within_0.3_eV_of_the_valence_band_top_percent": {"Bi 6p": 54, "La 5d": 26, "La 4f": 6, "Au 5d": 5, "Bi 6s": 1, "the rest": 7}, "shares_within_0.3_eV_of_the_conduction_band_bottom_percent": {"La 5d": 35, "Bi 6p": 23, "La 4f": 10, "Bi 6s": 6, "Au 5d": 5, "the rest": 22}, "shares_of_the_highest_filled_state_percent": {"Bi 6p": 57, "La 5d": 22, "La 4f": 8, "Au 5d": 3, "Bi 6s": 1, "the rest": 9}, "shares_of_the_lowest_empty_state_percent": {"La 5d": 30, "Bi 6p": 21, "Bi 6s": 8, "La 4f": 7, "Au 5d": 5, "the rest": 29}}, "structure": {"cell": {"a": 10.334}, "sites": [["La", "12a", 0.375, 0, 0.25], ["Au", "12b", 0.875, 0, 0.25], ["Bi", "16c", 0.0874, 0.0874, 0.0874]], "relaxed_in": "r²SCAN+rVV10", "starting_structure": "a calculated one from the Materials Project"}, "ground_state": {"method": "r²SCAN+rVV10", "program": "our DFT code", "energy_above_hull_meV_per_atom": 0, "magnetic_order": "none"}, "notes_on_the_results": {"notes": ["Part of La 5d lies far down, among the s bands, which pull its lower mark down to −7.4 eV, so that isn't given as a value."]}, "run_times": {"this_property": ["Our DFT code, r²SCAN+rVV10 single point with density of states (20 atoms, 4×4×4 k-mesh, 8×8×8 k-mesh for the density of states): 68 s on 16 vCPUs (AMD EPYC)."]}}